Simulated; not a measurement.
{"formula": "DyZn12", "space_group": "I4/mmm", "property": "surface energy and work function", "of": {"face": "(1 1 0)", "terminations": ["2 Zn, with 2 Zn at 0.90 Å and 2 Zn at 1.75 Å beneath it as cut", "2 Zn, with 2 Zn at 0.85 Å and DyZn2 at 2.19 Å beneath it as cut"]}, "method": {"name": "r²SCAN on a slab", "program": "our DFT code", "known_error": "In our r²SCAN tests, work functions were 0.2 eV too low on average and up to 0.7 (37 faces of 16 crystals), and five elements' mean surface energies within 21% of measurement; compounds' are untested."}, "notes": ["The surface stress is rough: in our test on one face of a metal, it went from 0.8 to 1.9 N/m with the mesh and the thickness.", "The cut breaks 56.9 Zn–Zn (2.55 to 3.13 Å) and 6.3 Dy–Zn (3.35 Å) bonds per nm², for the two new faces together.", "The slab's two sides differ, so its energy and stress are their means, and any pair of numbers is in the order of the terminations.", "The slab is bare and stoichiometric. A learned potential (PET-OMat) chose its cut and starting positions, from which r²SCAN relaxed it, with its middle held. A reconstruction may have been missed, and no other thickness was tried.", "The remaining notes are on the crystal's structure and ground state.", "Dy is calculated as trivalent, with its 4f electrons held in the core, so their moment and levels are left out. Its PAW file is pslibrary's, regenerated with an added f projector that was set by agreement with VASP."], "structure": {"cell": {"a": 8.745, "c": 5.115}, "sites": [["Dy", "2a", 0, 0, 0], ["Zn", "8f", 0.25, 0.25, 0.25], ["Zn", "8i", 0.3544, 0, 0], ["Zn", "8j", 0.2823, 0.5, 0]], "relaxed_in": "r²SCAN", "starting_structure": "a calculated one from the Materials Project", "slab": {"atoms": 26, "thickness_A": 12.4, "surface_cell": {"a": 5.11, "b": 6.69, "gamma": 67.5}}}, "values": {"mean_surface_energy_J_per_m2": 1.34, "work_function_eV": [4.64, 4.38], "mean_tensile_surface_stress_averaged_over_directions_N_per_m": 1.9, "outer_atoms_move_out_from_slab_middle_A": [{"Zn": 0.04}, {"Zn": -0.13}]}, "ground_state": {"method": "r²SCAN", "program": "our DFT code", "energy_above_hull_meV_per_atom": 0, "magnetic_order_without_4f_moments": "none"}, "notes_on_the_results": {"notes": ["Another cut of this face gives 1.36 J/m², as the mean of its two sides.", "Another cut of this face gives 1.29 J/m², as the mean of its two sides.", "Another cut of this face gives 1.32 J/m²."]}, "run_times": {"this_property": ["The learned potential PET-OMat, first guess at the structure, which DFT may not use (13 atoms): 8 s on 4 vCPUs (AMD EPYC).", "The learned potential PET-OMat, screening and relaxations of candidate slabs, 3 runs (at most 112 atoms): from 1.7 min (1 face) to 4.4 min (12 faces) on 16 vCPUs, summing to 7.9 min.", "Our DFT code, r²SCAN relaxation in a fixed cell, 8 runs (cell with vacuum): from 46 s (39 atoms, 36 k-points, 5 steps) to 3.9 min (78 atoms, 20 k-points, 5 steps) on 16 vCPUs, summing to 14 min.", "Our DFT code, r²SCAN single point, 15 runs: from 12 s (13 atoms, 11×11×11 k-mesh) to 4.1 min (39 atoms, 81 k-points, cell with vacuum) on 16 vCPUs, summing to 25 min.", "Together these used 13 vCPU-hours.", "These runs were for 8 cuts of its faces together."]}}